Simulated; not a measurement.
{"formula": "Pd4Au5", "space_group": "Immm", "property": "orbital make-up of the electronic states", "method": {"name": "r²SCAN, with Löwdin's projections of the states", "program": "our DFT code", "known_error": "In our tests on 61 crystals, our DFT code and VASP agreed within 0.05 eV on a centre and 1 point on a share nine times in ten, but another choice of orbitals often changes a share by 10 to 60% of itself, and typically moves a centre by 0.1 eV, or by 0.3 for an early metal's d and 0.7 for a metal's p."}, "notes": ["Our DFT code projects the states on free atoms' orbitals, made orthogonal by Löwdin's method, and our own script averages over energy, so counts and shares are approximate.", "A shell's centre is the mean energy of the middle 80% of its filled states, over all its element's atoms, and its marks are the means around their 10% and 90% points. Its count includes its share of the bonds, so a formally empty shell has one too.", "Energies are from the Fermi level, and states are counted down to −12 eV. A shell may have gaps between its marks, so its centre is a mean and needn't be a level. Weight in a distant band can pull a mark far out, and the centre too.", "Densities of states are of both spins, and are converged to about 5%, except beside narrow peaks and in dips. Those at the Fermi level are averaged over about 0.1 eV, so beside a steep edge they take in its tail.", "The rest of the states lies in shells that aren't named, such as most elements' outer s, or in no orbital, as between the atoms. Most metals' empty p shells aren't projected on, so their neighbours' counts and shares take in part of that weight.", "These states are calculated without spin–orbit coupling, which would split Au 5d."], "caution": "The crystal's structure or ground state is in some doubt; see the notes after the results.", "structure": {"cell": {"a": 2.873, "b": 8.562, "c": 11.944}, "sites": [["Pd", "8l", 0, 0.3323, 0.3329], ["Au", "2a", 0, 0, 0], ["Au", "4g", 0, 0.3311, 0], ["Au", "4i", 0, 0, 0.3278]], "relaxed_in": "r²SCAN", "starting_structure": "a calculated one from the Alexandria database"}, "values": {"filled_shells": {"Pd 4d": {"electrons_per_atom": 9.4, "centre_eV": -2.02, "lower_mark_eV": -4.6, "upper_mark_eV": -0.5}, "Au 5d": {"electrons_per_atom": 9.7, "centre_eV": -3.99, "lower_mark_eV": -5.8, "upper_mark_eV": -1.5}}, "states_at_the_fermi_level_per_eV_per_atom": 0.43, "mean_states_per_eV_per_atom_in_ranges_from_the_fermi_level": {"−1.5 to 0 eV": 1.56, "−0.3 to 0 eV": 0.87, "0 to 0.3 eV": 0.31, "0 to 1.5 eV": 0.28}, "shares_at_the_fermi_level_percent": {"Pd 4d": 64, "Au 5d": 13, "the rest": 23}, "states_at_the_fermi_level_per_eV_per_atom_of_its_element": {"Pd 4d": 0.62, "Au 5d": 0.1}}, "ground_state": {"method": "r²SCAN", "program": "our DFT code", "energy_above_hull_meV_per_atom": 22, "magnetic_order": "none"}, "notes_on_the_results": {"notes": ["Within 1.5 eV of the Fermi level the density of states, per eV and atom and averaged over about 0.1 eV, is highest (2.15) at −0.65 eV. Within 1.5 eV of the Fermi level it is lowest (0.24) at +1.40 eV.", "The remaining notes are on the crystal's structure and ground state.", "Another structure of this formula, one from OQMD in space group I4/mmm, lies 13 meV per atom below the crystal."]}, "run_times": {"this_property": ["Our DFT code, r²SCAN single point with density of states (9 atoms, 13×13×13 k-mesh, 24×24×24 k-mesh for the density of states): 2.3 min on 16 vCPUs (Intel Xeon)."]}}